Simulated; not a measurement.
{"formula": "SmSnF7", "space_group": "P2_1/c", "property": "band gap under pressure", "method": {"name": "r²SCAN, from cells of slightly less and more volume with the shape and atoms relaxed, at 0 K", "program": "our DFT code", "known_error": "In our tests of r²SCAN on nine mostly stiff crystals without moments, the gap's dE/d ln V was on average 1.0 eV from the measured one and its dE/dP 7 meV per GPa, though a soft crystal's error per GPa can be many times that; none of those tests used our PAW files with 4f in the core."}, "notes": ["The slopes leave out spin–orbit coupling, which can change them.", "The remaining notes are on the crystal's structure and ground state.", "Sm is calculated as trivalent, with its 4f electrons held in the core, so their moment and levels are left out. Its PAW file is pslibrary's, regenerated with an added f projector that was set by agreement with VASP.", "Sm's empty 4f level may really lie below the conduction band, and narrow the gap.", "The gap in r²SCAN is usually too narrow, unless a real 4f level lies inside it.", "The ground state's values with spin–orbit coupling are our DFT code's without it, plus the changes that VASP finds in r²SCAN, since our DFT code can't add it with our PAW files that hold 4f electrons in the core."], "caution": "Some of these results are doubtful; see the notes after them.", "values": {"gap_slope_with_pressure_meV_per_GPa": null, "gap_slope_with_log_volume_eV": null, "least_direct_gap_slope_with_log_volume_eV": null, "hydrostatic_bulk_modulus_GPa": 47.4}, "structure": {"cell": {"a": 9.046, "b": 5.63, "c": 12.172, "beta": 117.96}, "sites": [["Sm", "4e", 0.1877, 0.2413, 0.265], ["Sn", "4e", 0.2726, 0.7445, 0.0425], ["F", "4e", 0.027, 0.7394, 0.9464], ["F", "4e", 0.035, 0.5935, 0.7316], ["F", "4e", 0.2572, 0.5483, 0.1713], ["F", "4e", 0.2708, 0.0255, 0.1382], ["F", "4e", 0.2814, 0.0487, 0.4563], ["F", "4e", 0.2893, 0.5515, 0.4175], ["F", "4e", 0.4822, 0.231, 0.3611]], "relaxed_in": "r²SCAN", "starting_structure": "a calculated one from the Materials Project"}, "ground_state": {"method": "r²SCAN", "program": "our DFT code", "energy_above_hull_meV_per_atom": 0, "band_gap_eV": 6.24, "band_gap_with_spin_orbit_eV": 6.24, "magnetic_order_without_4f_moments": "none"}, "notes_on_the_results": {"notes": ["With 2% less and more volume (steps of 0.02 in ln V), and the shape and atoms relaxed, the pressure changes by +0.97 and −0.93 GPa, which is a bulk modulus of 47.4 GPa. Each 1% of volume changes a by 0.27%, b by 0.58% and c by 0.14%, and the angles too.", "The r²SCAN gap changes by +71 meV when squeezed and by −86 meV when stretched. Those make no single slope. The squeezed side alone gives a dE/d ln V of −3.56 eV and the stretched side −4.29, and neither counts as a result.", "The least direct gap changes by +71 meV when squeezed and by −86 meV when stretched. Those make no single slope. The squeezed side alone gives a dE/d ln V of −3.56 eV and the stretched side −4.29, and neither counts as a result.", "The remaining notes are on the crystal's structure and ground state.", "Learned potentials relaxed some other structures of this formula and put them higher, and DFT didn't calculate them, so one may still be lower."]}, "run_times": {"this_property": ["Our DFT code, r²SCAN relaxation in a fixed cell, 7 runs (36 atoms, 72 k-points): from 21 s (3 steps) to 89 s (4 steps) on 16 vCPUs, summing to 7.3 min.", "Our DFT code, r²SCAN single point with band energies, 3 runs (36 atoms, 24 k-points): from 21 s (bands at 32 k-points) to 26 s (bands at 35 k-points) on 16 vCPUs (Intel Xeon), summing to 70 s.", "Together these used 2.3 vCPU-hours."]}}